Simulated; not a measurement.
{"property": "binding energies and charge levels of a defect pair", "host": "diamond", "formula": "C", "space_group": "Fd-3m", "defect": "P on a site of C next to P on a site of C", "symbol": "P_C–P_C", "method": "The defects' values and the gaps are calculated by DFT, and not measured. The main ones are the hybrid HSE06's, with r²SCAN's beside them where those were obtained. The program is the DFT code, a plane-wave PAW code, at 420 eV, with one mean-value k-point in each supercell. In every functional the cell is held at r²SCAN's lattice, and the host's sites and the distances between them are r²SCAN's. At each charge r²SCAN relaxed many starts in the small cell (sites, bonds made or broken, spins and random moves), and the best of those in the main cell. HSE06 then relaxed the best few at the charges that might be stable, with further starts where a carrier might settle on one atom. In the main cell the lowest states' energies add r²SCAN's change from that k-point to a 2×2×2 mesh. Charged cells have Kumagai and Oba's correction (Phys. Rev. B 89, 195205), by our own code, with the static permittivity. Band edges are the perfect crystal's in the same functional, a hybrid's from a coarse mesh plus r²SCAN's change to a fine one, and they aren't shifted to the measured gap. A state of the pair counts only if its parts' own sites are within 1.33 times the shortest distance between such sites, or a guest that has left its site is itself that near. A charge that had seemed stable with them further apart had a second search, for nearest pairs alone. Some of the pair's states weren't run in the large cell. As a check of the size, r²SCAN's lowest structures were relaxed again in the large cell. There is no spin–orbit coupling, dispersion term or vibrational energy. Each run's spin is collinear and fixed. Open shells with no net spin were tried only on dangling bonds in a covalent crystal, or where some moments had turned over by themselves. Holes on separate anions were mostly tried only with parallel spins, so their net spin is undecided.", "known_error": "Against 60 measured levels of pairs, most of them in Si and none a deep one in an oxide, this method's HSE06 missed by 0.09 eV on average and by at most 0.42, so close levels or spins may be in the wrong order, and 14 of the 60 came out metastable or at or beyond a band's edge. Against 18 measured binding energies HSE06 missed by 0.21 eV on average and by at most 0.74, nearly always binding too strongly. Other functionals' values weren't checked against measurements. Levels in wide-gap oxides and nitrides are probably less sure, since they move with the share of exact exchange. The large cell moved about 95% of r²SCAN's levels and bindings by 0.09 eV or less, though it tends to move a layered host's further. Searching 61 defects again, with three times the random moves, found a lower state in HSE06 for 5 of them, by 0.2 to 0.5 eV, and at 7 of 183 stable charges.", "definitions": "The two parts are nearest neighbours of their kinds of site, and an interstitial lies beside its partner or on an atom beside it. A binding energy is the separate parts' energy less the pair's, so it's positive where they attract. At a fixed charge the parts share it in the cheapest way that their counted states allow, which may leave a hole (h⁺) or an electron (e⁻) to the crystal. At a given Fermi level each has its own stable charge, and electrons come and go at that level. A neutral defect is the lowest of its neutral state and its charged ones with their carriers given to the crystal, at the band's edge or self-trapped. Each charge has the lowest sites, shape and spin that were found for it, so a level may join states on unlike sites. Levels are thermodynamic. Stable charges, structures and unlabelled values are HSE06's. A level at or just beyond an edge is of a localised state, and may lie inside the real gap, above all where HSE06's is too narrow. Another functional's values are for the same charges, from its own valence band, and may lie outside its own gap. They're left out where no such state was obtained in it, or its lowest isn't counted. A state isn't counted if a carrier has over 30% of its weight spread on the far half of the atoms, so shallow, hydrogen-like levels are missing, and such a donor or acceptor shows as charged across the gap. Nor is one in which the host breaks down at an extreme charge, by joining its anions with more holes than the parts bring or by further atoms leaving their sites, though most that have a milder charge's shape do count, as do most pairs with v_O at +2. Such states weren't searched in full. Where a note says that a state is so much lower as another defect, with its parts further apart or in a distorted cell, that is before any charge correction. A state's energy is its cell's less the perfect cell's, with its electrons exchanged at the valence band's top and no reservoir for its atoms. Its nearest atoms are in Å from its middle. An atom's moment is the spin in its share of the cell, which can be a neighbour's dangling bond's. A small v is a vacancy.", "notes_with_values_in_HSE06_unless_they_name_another_method": ["Some of these results are doubtful; see the notes after them."], "band_gap_eV": {"HSE06": 5.3, "r2SCAN": 4.36}, "binding_energies": {"at_fixed_charge": [{"reaction": "P_C(+1) + P_C(+1) → P_C–P_C(+2)", "binding_eV": {"HSE06": -2.71, "r2SCAN": -2.69, "r2SCAN_in_the_large_cell": -2.66}}, {"reaction": "P_C(0) + P_C(+1) → P_C–P_C(+1)", "binding_eV": {"HSE06": -1.0, "r2SCAN": -1.12}}, {"reaction": "P_C(0) + P_C(0) → P_C–P_C(0)", "binding_eV": {"HSE06": -0.01, "r2SCAN": -0.4}}, {"reaction": "P_C(0) + P_C(0) + e⁻ → P_C–P_C(-1)", "binding_eV": {"HSE06": 0.32}}], "by_fermi_level_in_HSE06": [{"fermi_level": "the valence band's top", "reaction": "P_C(+1) + P_C(+1) → P_C–P_C(+2)", "binding_eV": {"HSE06": -2.71}}, {"fermi_level": "mid-gap", "reaction": "P_C(+1) + P_C(+1) → P_C–P_C(+2)", "binding_eV": {"HSE06": -2.71}}, {"fermi_level": "the conduction band's bottom", "reaction": "P_C(0) + P_C(0) + e⁻ → P_C–P_C(-1)", "binding_eV": {"HSE06": 0.32}}], "between_neutral_defects_in_HSE06": {"binding_eV": {"HSE06": -0.01}, "with_their_carriers_in_the_crystal": []}, "further_apart_in_r2SCAN": {"charge": 2, "about": "Some pairings beyond nearest neighbours, on the nearest pair's kinds of site, each relaxed once at its spin, with no search. A negative energy means that it's bound more strongly.", "pairings": [{"sites_apart_Å": 2.52, "energy_above_the_nearest_pair_eV": {"r2SCAN": -1.79}}, {"sites_apart_Å": 2.95, "energy_above_the_nearest_pair_eV": {"r2SCAN": -1.95}}, {"sites_apart_Å": 3.56, "energy_above_the_nearest_pair_eV": {"r2SCAN": -2.02}}]}}, "stable_charges_in_HSE06": [2, 1, 0, -1], "charge_transition_levels": [{"transition": "(+2/+1)", "above_valence_band_eV": {"HSE06": 3.11, "r2SCAN": 2.51}, "below_conduction_band_in_HSE06_eV": 2.19}, {"transition": "(+1/0)", "above_valence_band_eV": {"HSE06": 3.82, "r2SCAN": 3.37}, "below_conduction_band_in_HSE06_eV": 1.48}, {"transition": "(0/-1)", "above_valence_band_eV": {"HSE06": 4.97, "r2SCAN": 4.36}, "below_conduction_band_in_HSE06_eV": 0.33}], "parts_alone": {"P_C": {"stable_charges_in_HSE06": [1, 0], "charge_transition_levels": [{"transition": "(+1/0)", "above_valence_band_eV": {"HSE06": 4.82, "r2SCAN": 4.09, "r2SCAN_in_the_large_cell": 4.04}, "below_conduction_band_in_HSE06_eV": 0.49}]}}, "states": [{"method": "HSE06, with r²SCAN's change to the finer mesh in its energy", "charge": 2, "stable_for_fermi_levels_eV": [0.0, 3.11], "net_spin_μB": 0, "structure": "One P lies on a 4-fold site of C, with 3 C at 1.68 Å and 1 P at 1.94 Å. One P lies on a 4-fold site of C, with 3 C at 1.68 Å and 1 P at 1.94 Å. Those two atoms are 1.94 Å apart.", "energy_eV": {"HSE06": -1003.205}, "of_which_Kumagai_Oba_correction_eV": 1.598, "nearest_atoms": ["P 0.56 0.56 0.56", "P -0.56 -0.56 -0.56", "C 1.45 1.45 -0.55", "C -1.45 0.55 -1.45", "C 1.45 -0.55 1.45", "C -1.45 -1.45 0.55", "C -0.55 1.45 1.45", "C 0.55 -1.45 -1.45"]}, {"method": "HSE06, with r²SCAN's change to the finer mesh in its energy", "charge": 1, "stable_for_fermi_levels_eV": [3.11, 3.82], "net_spin_μB": 1, "structure": "One P lies on a 4-fold site of C, with 3 C at 1.68 to 1.69 Å and 1 P at 1.86 Å. One P lies on a 4-fold site of C, with 3 C at 1.68 to 1.69 Å and 1 P at 1.86 Å. Those two atoms are 1.86 Å apart. Its largest moments, in μB, are 0.21 on P and 0.21 on P.", "energy_eV": {"HSE06": -1000.094}, "of_which_Kumagai_Oba_correction_eV": 0.49, "nearest_atoms": ["P 0.55 0.55 0.51", "P -0.55 -0.55 -0.51", "C -1.49 -1.49 0.52", "C 1.49 1.49 -0.52", "C -0.53 1.46 1.44", "C 0.53 -1.46 -1.44", "C 1.46 -0.53 1.44", "C -1.46 0.53 -1.44"], "next_state_found": {"method": "HSE06, with r²SCAN's change to the finer mesh in its energy", "higher_by_eV": {"HSE06": 0.2}, "net_spin_μB": 1, "structure": "One P lies 0.38 Å from a 4-fold site of C, with 3 C at 1.69 Å and 1 P at 2.00 Å. One P lies on a 4-fold site of C, with 3 C at 1.69 Å and 1 P at 2.00 Å. Those two atoms are 2.00 Å apart. Its largest moments, in μB, are 0.34 on P."}}, {"method": "HSE06, with r²SCAN's change to the finer mesh in its energy", "charge": 0, "stable_for_fermi_levels_eV": [3.82, 4.97], "net_spin_μB": 0, "structure": "One P lies 0.61 Å from a 4-fold site of C, with 4 C at 1.59 to 1.92 Å and 1 P at 2.03 Å. One P lies on a 4-fold site of C, with 4 C at 1.72 to 2.10 Å and 1 P at 2.03 Å. Those two atoms are 2.03 Å apart. Of the host's other atoms, these have drawn apart: C–C from 1.54 to 2.34 Å.", "energy_eV": {"HSE06": -996.271}, "of_which_Kumagai_Oba_correction_eV": 0, "nearest_atoms": ["P 0.62 0.52 0.62", "P -0.62 -0.52 -0.62", "C 0.82 -1.04 0.82", "C 1.25 1.39 -0.73", "C -0.73 1.39 1.25", "C -1.69 -1.51 0.30", "C 0.30 -1.50 -1.69", "C -1.67 0.42 -1.67", "C 1.97 0.64 1.97"], "next_state_found": {"method": "HSE06, with r²SCAN's change to the finer mesh in its energy", "higher_by_eV": {"HSE06": 0.25}, "net_spin_μB": 2, "structure": "One P lies on a 4-fold site of C, with 3 C at 1.70 Å and 1 P at 1.80 Å. One P lies on a 4-fold site of C, with 3 C at 1.70 Å and 1 P at 1.80 Å. Those two atoms are 1.80 Å apart. Its largest moments, in μB, are 0.40 on P and 0.40 on P."}}, {"method": "HSE06, with r²SCAN's change to the finer mesh in its energy", "charge": -1, "stable_for_fermi_levels_eV": [4.97, 5.3], "net_spin_μB": 1, "structure": "One P lies between the sites, with 5 C at 1.68 to 1.84 Å and 1 P at 2.30 Å. One P lies on a 4-fold site of C, with 5 C at 1.76 to 1.88 Å and 1 P at 2.30 Å. Those two atoms are 2.30 Å apart. Of the host's other atoms, these have drawn apart: C–C from 1.54 to 2.41 Å and C–C from 1.54 to 2.41 Å. Its largest moments, in μB, are 0.32 on P.", "energy_eV": {"HSE06": -991.298}, "of_which_Kumagai_Oba_correction_eV": 0.135, "nearest_atoms": ["P 0.62 -0.75 0.62", "P -0.62 0.75 -0.62", "C -1.04 -0.53 0.70", "C 0.71 -0.52 -1.04", "C -1.73 -0.05 -1.73", "C 0.23 1.91 -1.69", "C -1.69 1.91 0.23", "C 1.18 0.89 1.18", "C 2.08 -1.85 0.44", "C 0.44 -1.85 2.08"], "next_state_found": {"method": "HSE06, with r²SCAN's change to the finer mesh in its energy", "higher_by_eV": {"HSE06": 0.29}, "net_spin_μB": 1, "structure": "One P lies between the sites, with 7 C at 1.71 to 2.22 Å and 1 P at 2.29 Å. One P lies on a 4-fold site of C, with 6 C at 1.78 to 2.03 Å and 1 P at 2.29 Å. A 4-fold site of C is empty, 1.02 Å from the P and 1.29 Å from the P. Those two atoms are 2.29 Å apart. Of the host's other atoms, these have drawn apart: C–C from 1.54 to 2.41 Å, C–C from 1.54 to 2.24 Å and C–C from 1.54 to 2.41 Å. Its largest moments, in μB, are 0.51 on C and 0.17 on C."}}, {"method": "HSE06, with r²SCAN's change to the finer mesh in its energy", "charge": -2, "stable_for_fermi_levels_eV": null, "net_spin_μB": 0, "structure": "One P lies on a 4-fold site of C, with 5 C at 1.74 to 1.85 Å and 1 P at 2.36 Å. One P lies between the sites, with 7 C at 1.68 to 2.11 Å and 1 P at 2.36 Å. A 4-fold site of C is empty, 1.31 Å from the P and 1.16 Å from the P. Those two atoms are 2.36 Å apart. Of the host's other atoms, these have drawn apart: C–C from 1.54 to 2.46 Å, C–C from 1.54 to 2.46 Å and C–C from 1.54 to 2.28 Å.", "energy_eV": {"HSE06": -985.722}, "of_which_Kumagai_Oba_correction_eV": 0.858}, {"method": "HSE06, with r²SCAN's change to the finer mesh in its energy", "charge": -3, "stable_for_fermi_levels_eV": null, "net_spin_μB": 1, "structure": "One P lies on a 4-fold site of C, with 5 C at 1.78 to 1.87 Å and 1 P at 2.32 Å. One P lies between the sites, with 7 C at 1.69 to 2.13 Å and 1 P at 2.32 Å. A 4-fold site of C is empty, 1.29 Å from the P and 1.12 Å from the P. Those two atoms are 2.32 Å apart. Of the host's other atoms, these have drawn apart: C–C from 1.54 to 2.45 Å, C–C from 1.54 to 2.45 Å and C–C from 1.54 to 2.31 Å. Its largest moments, in μB, are 0.28 on P.", "energy_eV": {"HSE06": -979.956}, "of_which_Kumagai_Oba_correction_eV": 2.14}], "search": {"charges_tried": [-4, -3, -2, -1, 0, 1, 2, 3, 4], "r2SCAN_relaxations_in_the_small_cell": 648, "r2SCAN_relaxations_in_the_main_cell": 47, "HSE06_relaxations": 26}, "host_crystal": {"lattice": "relaxed in r²SCAN", "primitive_cell_Å": ["0.0000 1.7800 -1.7800", "-1.7800 -1.7800 0.0000", "0.0000 1.7800 1.7800"], "atoms_Å": ["C -1.3350 0.4450 -1.3350", "C -0.4450 1.3350 1.3350"], "static_permittivity_in_r2SCAN_xx_yy_zz": [5.8, 5.8, 5.8], "supercells": {"small": {"atoms": 96, "nearest_image_Å": 8.7}, "main": {"atoms": 216, "nearest_image_Å": 10.7, "matrix": [[-3, 0, 3], [-3, 0, -3], [-3, -6, -3]], "k_point": [0.23, -0.23, -0.25]}, "large": {"atoms": 512, "nearest_image_Å": 14.2}}}, "notes_on_the_results": {"notes_with_values_in_HSE06_unless_they_name_another_method": ["P_C–P_C(0) was, in r²SCAN, 1.48 eV lower with its parts further apart, which isn't counted.", "P_C–P_C(0) was, in HSE06, 1.57 eV lower with its parts further apart, which isn't counted.", "P_C–P_C(-1) was, in r²SCAN, 2.69 eV lower with its parts further apart, which isn't counted.", "P_C–P_C(-1) was, in HSE06, 2.64 eV lower with its parts further apart, which isn't counted.", "P_C–P_C(-2) was, in r²SCAN, 3.42 eV lower with its parts further apart, which isn't counted.", "P_C–P_C(-2) was, in HSE06, 3.41 eV lower with its parts further apart, which isn't counted."]}, "run_times": ["search of many r²SCAN relaxations, four at a time, in the small cell, 14 runs (96 atoms): 139 to 1,497 s each on 16 vCPUs (AMD EPYC, Intel Xeon).", "r²SCAN relaxation, in the main cell, 51 runs: 29 to 299 s each on 8 vCPUs (AMD EPYC, Intel Xeon).", "HSE06 band edges, in the primitive cell (2 atoms): 8 s on 32 vCPUs (AMD EPYC).", "r²SCAN band edges, in the primitive cell, 2 runs (2 atoms): 6 to 27 s each on 32 vCPUs (AMD EPYC).", "HSE06 relaxation, in the main cell, 11 runs: 4 to 11 s each on one H100.", "r²SCAN single point, in the main cell on 2×2×2 k-points, 34 runs: 32 to 179 s each on 16 vCPUs (AMD EPYC, Intel Xeon).", "r²SCAN single point, in the main cell, 14 runs: 26 to 87 s each on 8 vCPUs (AMD EPYC, Intel Xeon).", "r²SCAN relaxation, in the large cell: 44 s on 32 vCPUs (AMD EPYC).", "r²SCAN relaxation, in the large cell, 4 runs: 5 to 8 s each on one H100.", "HSE06 relaxation, in the main cell, 16 runs: 96 to 930 s each on 16 vCPUs (Intel Xeon)."]}